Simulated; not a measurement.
{"material": "amorphous Zn₇₇Sn₁₃Al₁₀ oxide", "family": "amorphous oxide semiconductors", "design": {"base": "Zn", "second": "Sn", "second_percent": 13, "third": "Al", "third_percent": 10, "fourth": null, "fourth_percent": 0}, "nominal_atomic_percent": {"Al": 4.59, "O": 54.13, "Sn": 5.96, "Zn": 35.32}, "method": "One cell of this glass, which learned potentials quenched from the melt and DFT then relaxed. One cell's values scatter about the glass's. Springs kept the hot anions from pairing. So fast a quench leaves more disorder than a real glass has, and the composition may really crystallise or unmix. VASP then calculated the cells in r²SCAN+rVV10 at one k-point, without spin. A cell counts as relaxed if no force is over 0.15 eV/Å. A learned potential proposes how the ions follow a strain or a field, and directions in which it slides are pinned. That can leave one cell's modulus a fifth too high. The moduli are Voigt's averages, an upper bound. Neighbours are counted within 1.32 times the cation's usual distance to its three nearest anions, and their means are over the cations. The mean bond length averages each kind of bond's median. The formation energy is from the elements' crystals and molecules, whose runs had their own cutoff and k-meshes, with no correction. The electrons' responses are plain r²SCAN's. ε∞ is from our DFT code, by perturbation theory on a 3×3×3 mesh, with the cells as VASP had relaxed them. The ions' part of κ is VASP's, with Born charges from a finite field at one k-point. The spectrum is VASP's, of independent electrons on a 3×3×3 mesh, with the empty bands raised by HSE06's shift. Tauc's line is fitted where α is 30,000 to 200,000 per cm, and no gap is given where it ends well below the cells' lowest transitions. The index is at 633 nm, from our DFT code's ε∞, with that spectrum's dispersion.", "check_against_measurements": {"summary": "Against measurements on dense films and bulk glasses of oxides and oxynitrides, this method's mean error, and its root-mean-square error in a change, were: density 1% low and 5% (45 cases); Young's modulus 18% low and 21% (29 cases); index 1% high and 3% (34 cases); dielectric constant κ 3% low and 37% (76 cases); Tauc gap 13% low and 23% (31 cases, and 1 with no value). Over amorphous materials of all sorts, they were 1% high and 2% for 50 bond lengths, and 1% high and 13% for 53 coordination numbers. No formation energy or thermal conductivity was compared. Those cases had ε∞ from VASP's finite field at one k-point, so the index and κ with our DFT code's ε∞ haven't been compared with measurements.", "properties": {"density": {"bar": "met", "least_change_taken_as_resolved": "12%"}, "Young's modulus": {"bar": "missed, with an error in a change of 21% (23% among films), against a bar of 11% and 64% for predicting no change", "least_change_taken_as_resolved": "26%"}, "refractive index": {"bar": "missed, with an error in a change of 4.1% among films, against a bar of 3.5% and 19% for predicting no change", "least_change_taken_as_resolved": "7%"}, "dielectric constant κ": {"bar": "missed, with an error in a change of 37% (45% among films), against a bar of 15% and 90% for predicting no change", "least_change_taken_as_resolved": "57%"}, "mean bond length": {"bar": "missed, with an error in a change of 2.7% among films, against a bar of 2% and 22% for predicting no change", "least_change_taken_as_resolved": "4%"}, "mean coordination number": {"bar": "missed, with an error in a change of 13% (15% among films), against a bar of 10% and 69% for predicting no change", "least_change_taken_as_resolved": "17%"}}}, "atoms_in_the_cell": {"Al": 4, "O": 52, "Sn": 6, "Zn": 34}, "density_g_per_cm3": 5.67, "youngs_modulus_gpa": 114.874, "mean_coordination": 4.523, "mean_bond_length_angstrom": 1.989, "formation_energy_ev_per_atom": -1.762, "static_dielectric_constant": 14.505, "refractive_index": 2.09, "bulk_modulus_gpa": 105.624, "shear_modulus_gpa": 43.555, "electronic_dielectric_constant": 4.144, "hse06_gap_between_levels_at_gamma_ev": 2.3, "failures": [], "structure_from_the_learned_potential": {"cubic_cell_side_angstrom": 10.463, "positions_angstrom": {"Al": [[0.218, 6.309, 6.35], [6.78, 1.553, 1.034], [1.25, 7.712, 3.673], [2.303, 2.09, 4.626]], "O": [[3.419, 9.852, 1.312], [8.358, 7.557, 4.145], [8.204, 9.787, 6.549], [3.013, 8.951, 6.656], [2.096, 4.306, 2.506], [6.302, 10.396, 1.701], [0.963, 1.783, 3.377], [5.564, 2.259, 2.311], [1.991, 5.221, 10.088], [4.404, 3.32, 7.17], [2.929, 7.233, 1.144], [1.276, 3.003, 8.16], [5.161, 5.643, 9.125], [5.824, 7.731, 2.691], [4.828, 4.962, 1.374], [3.247, 0.676, 3.815], [8.567, 0.076, 3.743], [7.973, 0.674, 10.146], [6.003, 0.865, 7.015], [7.995, 2.705, 1.523], [8.108, 5.727, 1.417], [0.061, 7.845, 9.844], [9.486, 4.176, 3.38], [1.385, 5.682, 7.476], [10.197, 7.887, 6.826], [6.47, 5.03, 3.935], [1.497, 3.542, 5.379], [0.062, 2.716, 0.284], [9.213, 5.221, 9.39], [3.855, 3.163, 4.227], [3.803, 5.505, 5.524], [3.077, 2.087, 0.886], [0.605, 10.296, 1.206], [0.39, 7.085, 2.24], [6.758, 2.645, 4.879], [8.272, 8.554, 1.242], [0.598, 9.254, 4.251], [6.211, 10.053, 4.556], [3.049, 0.866, 8.849], [2.979, 8.035, 3.933], [9.305, 2.049, 6.108], [6.662, 5.221, 6.663], [2.573, 8.483, 9.241], [0.073, 0.099, 8.467], [9.306, 5.196, 6.156], [2.218, 1.124, 6.162], [5.609, 1.92, 10.096], [7.46, 3.252, 8.778], [0.917, 6.375, 4.749], [5.39, 9.535, 9.419], [5.418, 7.787, 6.878], [7.783, 7.809, 9.023]], "Sn": [[4.27, 0.439, 10.361], [3.951, 3.423, 2.165], [5.324, 4.126, 5.452], [7.288, 9.049, 2.979], [8.892, 6.972, 0.062], [7.693, 0.986, 5.464]], "Zn": [[10.309, 0.146, 2.996], [5.554, 3.806, 8.838], [0.434, 1.567, 7.136], [3.836, 7.412, 5.658], [4.0, 1.362, 7.169], [8.583, 3.703, 0.034], [2.437, 9.814, 5.038], [9.937, 0.757, 10.327], [1.824, 9.816, 8.011], [6.272, 5.942, 2.172], [4.211, 8.489, 8.265], [6.413, 6.65, 8.108], [5.117, 0.736, 3.419], [1.604, 5.828, 1.402], [0.494, 4.492, 9.073], [6.222, 9.414, 6.517], [7.54, 3.485, 3.208], [0.268, 3.194, 2.183], [7.084, 9.338, 10.332], [2.19, 0.711, 2.103], [8.303, 4.402, 7.567], [9.442, 8.828, 5.311], [9.343, 6.094, 3.0], [3.892, 6.023, 10.441], [1.586, 6.886, 8.946], [10.02, 3.586, 5.134], [4.058, 8.257, 2.303], [2.531, 4.125, 7.036], [1.86, 2.353, 9.853], [1.615, 8.701, 0.549], [6.99, 1.336, 8.606], [9.372, 8.944, 8.203], [7.628, 6.096, 5.201], [2.3, 5.016, 4.351]]}}, "structure_relaxed_by_dft": {"cubic_cell_side_angstrom": 10.431, "positions_angstrom": {"Al": [[0.219, 6.301, 6.321], [6.78, 1.545, 1.024], [1.232, 7.693, 3.634], [2.289, 2.086, 4.613]], "O": [[3.39, 9.813, 1.308], [8.323, 7.542, 4.144], [8.171, 9.761, 6.546], [3.017, 8.929, 6.637], [2.09, 4.279, 2.5], [6.266, 10.369, 1.693], [0.938, 1.786, 3.376], [5.585, 2.281, 2.303], [1.986, 5.178, 10.041], [4.401, 3.304, 7.16], [2.909, 7.196, 1.149], [1.281, 2.998, 8.122], [5.13, 5.621, 9.078], [5.803, 7.705, 2.674], [4.821, 4.946, 1.346], [3.23, 0.676, 3.798], [8.526, 0.087, 3.744], [7.951, 0.657, 10.119], [5.974, 0.854, 6.992], [8.022, 2.662, 1.531], [8.089, 5.689, 1.407], [0.072, 7.838, 9.806], [9.45, 4.169, 3.374], [1.396, 5.681, 7.435], [10.183, 7.88, 6.806], [6.444, 5.017, 3.926], [1.498, 3.537, 5.367], [0.076, 2.722, 0.263], [9.184, 5.224, 9.358], [3.85, 3.135, 4.218], [3.781, 5.476, 5.505], [3.086, 2.081, 0.889], [0.595, 10.282, 1.199], [0.366, 7.067, 2.201], [6.728, 2.638, 4.87], [8.257, 8.53, 1.258], [0.594, 9.233, 4.219], [6.176, 10.018, 4.546], [3.037, 0.867, 8.829], [2.956, 7.999, 3.922], [9.255, 2.056, 6.108], [6.648, 5.185, 6.653], [2.58, 8.45, 9.221], [0.074, 0.106, 8.438], [9.282, 5.187, 6.136], [2.197, 1.111, 6.141], [5.598, 1.924, 10.064], [7.454, 3.231, 8.767], [0.884, 6.358, 4.705], [5.38, 9.503, 9.391], [5.416, 7.732, 6.843], [7.762, 7.781, 9.011]], "Sn": [[4.262, 0.434, 10.337], [3.952, 3.42, 2.164], [5.311, 4.11, 5.447], [7.257, 9.024, 2.979], [8.891, 6.957, 0.085], [7.649, 0.986, 5.464]], "Zn": [[10.252, 0.16, 2.975], [5.532, 3.771, 8.855], [0.424, 1.565, 7.115], [3.819, 7.378, 5.648], [3.972, 1.354, 7.139], [8.558, 3.704, 0.041], [2.429, 9.779, 5.019], [9.912, 0.777, 10.281], [1.822, 9.785, 7.998], [6.257, 5.924, 2.157], [4.214, 8.449, 8.236], [6.418, 6.616, 8.091], [5.1, 0.752, 3.405], [1.588, 5.787, 1.39], [0.472, 4.47, 9.02], [6.188, 9.369, 6.495], [7.506, 3.465, 3.193], [0.232, 3.179, 2.165], [7.065, 9.29, 10.304], [2.172, 0.717, 2.096], [8.289, 4.369, 7.54], [9.416, 8.826, 5.299], [9.302, 6.078, 3.02], [3.873, 6.016, 10.395], [1.587, 6.863, 8.913], [9.996, 3.569, 5.117], [4.041, 8.236, 2.298], [2.547, 4.13, 7.015], [1.891, 2.38, 9.816], [1.603, 8.67, 0.555], [6.975, 1.323, 8.574], [9.338, 8.922, 8.184], [7.604, 6.071, 5.194], [2.284, 5.011, 4.324]]}}, "run_times": ["r²SCAN response to a field in our DFT code, 4 runs (96 to 100 atoms): 24 to 32 s each on one H100."]}